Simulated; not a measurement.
{"formula": "RbPd2O3", "space_group": "R-3m", "property": "effective masses", "method": {"name": "r²SCAN without spin–orbit coupling or phonons, as the bare bands' conductivity masses, averaged over each edge's carriers at 300 K", "program": "The DFT code and BoltzTraP2 26.3.1"}, "notes": ["A carrier's mass is the harmonic mean over directions.", "The distance to the next band is the least at one k-point, among the states within 0.1 eV of the edge.", "Values are capped at 50 mₑ. A heavier mass is only rough, and the interpolation's noise can make it far too light.", "Coordinates of k are in the reciprocal axes of the conventional cell."], "caution": "Some of these results are doubtful; see the notes after them.", "values": {"electron_mass_mₑ": 4.9, "electron_masses_by_direction_mₑ": {"in the ab plane": 3.5, "along c": 28}, "electron_density_of_states_mass_mₑ": 13, "effective_density_of_conduction_states_at_300_K_per_cm3": 1.2e+21, "conduction_bottom_at": "zone-boundary point k = (0.5, 0, 0.5)", "distance_to_the_next_conduction_band_eV": 0.01, "hole_mass_mₑ": 2.5, "hole_masses_by_direction_mₑ": {"in the ab plane": 1.6, "along c": "over 50"}, "hole_density_of_states_mass_mₑ": 7.7, "effective_density_of_valence_states_at_300_K_per_cm3": 5.3e+20, "valence_top_at": "Γ", "distance_to_the_next_valence_band_eV": 0.0}, "structure": {"cell": {"a": 6.157, "c": 19.263}, "sites": [["Rb", "6c", 0, 0, 0.1703], ["Pd", "3a", 0, 0, 0], ["Pd", "9e", 0.5, 0, 0], ["O", "18h", 0.1666, 0.8334, 0.7181]], "relaxed_in": "r²SCAN", "starting_structure": "a calculated one, made by putting other elements into a structure from the Materials Project or the Crystallography Open Database and relaxing it with the learned potential PET-OMat"}, "ground_state": {"method": "r²SCAN", "program": "dft", "energy_above_hull_meV_per_atom": 0, "magnetic_order": "none"}, "notes_on_the_results": {"notes": ["Holes, whose edge lies at Γ: 1.64 mₑ in the ab plane and 1600 along c, with a harmonic mean of 2.46. Their density-of-states mass, with all bands and valleys, is 7.66 mₑ. Two bands meet at the edge, to within 5 meV.", "The gap of these bands, 0.70 eV, is well under HSE06's with spin–orbit coupling, 1.75, so their edges may be other states than the real ones, or have other shapes.", "The remaining notes are on the crystal's structure and ground state.", "In our tests on compounds of Rh, Ir, Pd, Pt or Au with oxygen or a halogen, so narrow a gap in r²SCAN was typically 45 to 65% narrower than HSE06's, which may itself be too wide."], "on_the_method": {"known_error": "We have no test on bands as narrow as its electrons', whose masses depend strongly on the functional, and whose real carriers often hop as small polarons."}}, "run_times": {"this_property": ["r²SCAN single point with band energies, 3 runs (12 atoms, 100 k-points): from 5 s (bands at 32 k-points) to 13 s (bands at 27 k-points) on 4 vCPUs, summing to 27 s.", "r²SCAN single point with band energies, 4 runs (12 atoms, 100 k-points): from 10 s (bands at 320 k-points) to 22 s (bands at 216 k-points) on 16 vCPUs, summing to 65 s.", "BoltzTraP2, band interpolation and Boltzmann transport (12 atoms, 4 bands, 487 irreducible k-points): 18 s on 4 vCPUs (AMD EPYC).", "Together these used 20 vCPU-minutes."]}}